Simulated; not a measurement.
{"formula": "LiZrIrPb", "space_group": "F-43m", "property": "relaxed structure and formation energy", "method": {"name": "r²SCAN", "program": "our DFT code", "known_error": "On alloys and other crystals with few anions or none in our tests, it missed measured formation enthalpies by 0.05 eV per atom and volumes by 1.5% on average. Its competing phases and elements may have used any of our builds. Put on one zero, their energies agreed within 0.13 meV per atom in nine of ten, but about one magnetic run in fifty ended in another state."}, "notes": ["A learned potential took the relaxation's first steps, and DFT finished it. No distortion of lower symmetry was looked for, except any that an order of spins or orbitals brings, so the crystal may be unstable against one.", "The values with spin–orbit coupling rest on a further run, with no atom moved. All the others leave it out. In our tests on six compounds, our DFT code and VASP differed by 0.01 eV per atom on average in the coupling's effect on the formation energy.", "The hull is built from a list of measured and predicted phases of these elements, in the same method. Most of those were relaxed by a learned potential and then loosely by DFT, which in a few left the potential's cell as it was.", "In our tests the cohesive energies of 22 transition metals missed by 0.4 eV per atom on average, and a compound carries its elements' errors in proportion.", "Without spin–orbit coupling, which lowers free atoms of Tl, Pb, Bi and Po, the cohesive energy is too high.", "Our list of phases has no other structure of this formula, so none was compared.", "In an intermetallic compound, boride, carbide or silicide of a transition metal, the gap in r²SCAN can be too wide as well as too narrow.", "With spin–orbit coupling a gap in r²SCAN is usually too narrow, so it needn't be nearer the real one than the gap without."], "values": {"formation_energy_eV_per_atom": -0.604, "energy_above_hull_meV_per_atom": 42, "cohesive_energy_eV_per_atom": 4.91, "band_gap_eV": 1.65, "gap_is_direct": false, "least_direct_gap_eV": 1.9, "density_g_per_cm3": 11.79, "volume_Å3_per_atom": 17.52, "magnetic_order": "none", "formation_energy_with_spin_orbit_eV_per_atom": -0.591, "band_gap_with_spin_orbit_eV": 1.51, "least_direct_gap_with_spin_orbit_eV": 1.83, "dimensions_of_bonding": 3, "is_polar": false, "nearest_neighbours_Å": {"Li–Pb": 2.83, "Li–Zr": 2.83, "Zr–Ir": 2.83}, "neighbours": {"Li": "4 Zr at 2.83 Å, 4 Pb at 2.83 Å and 6 Ir at 3.27 Å", "Zr": "4 Li at 2.83 Å, 4 Ir at 2.83 Å and 6 Pb at 3.27 Å", "Ir": "4 Zr at 2.83 Å, 4 Pb at 2.83 Å and 6 Li at 3.27 Å", "Pb": "4 Li at 2.83 Å, 4 Ir at 2.83 Å and 6 Zr at 3.27 Å"}, "lowest_mixture_of_other_formulas": [{"formula": "ZrIr", "space_group": "Cmcm", "share_of_atoms": 0.5, "formation_energy_eV_per_atom": -0.972, "structure_is_from": "the Materials Project"}, {"formula": "LiPb", "space_group": "Pm-3m", "share_of_atoms": 0.5, "formation_energy_eV_per_atom": -0.319, "structure_is_from": "the Materials Project"}], "energy_above_that_mixture_meV_per_atom": 42}, "structure": {"cell": {"a": 6.544}, "sites": [["Li", "4a", 0, 0, 0], ["Zr", "4c", 0.25, 0.25, 0.25], ["Ir", "4b", 0.5, 0.5, 0.5], ["Pb", "4d", 0.75, 0.75, 0.75]], "relaxed_in": "r²SCAN", "before_relaxation": {"source": "a calculated one from the Open Quantum Materials Database", "space_group": "F-43m", "cell": {"a": 6.579}, "sites": [["Li", "4a", 0, 0, 0], ["Zr", "4c", 0.25, 0.25, 0.25], ["Ir", "4b", 0.5, 0.5, 0.5], ["Pb", "4d", 0.75, 0.75, 0.75]]}}, "notes_on_the_results": {"notes": ["The formation energy is relative to bcc Li, ω-Zr (lower in r²SCAN than its usual form), fcc Ir and fcc Pb.", "No moments survive from a start with parallel spins.", "The band gap is indirect, from L to Γ. The least direct gap lies at Γ."]}, "run_times": {"relaxation_and_ground_state": ["The learned potential PET-MAD, first guess at the structure, which DFT may not use (4 atoms): 8 s on 4 vCPUs (Intel Xeon).", "Our DFT code, r²SCAN single point, 3 runs (4 atoms): from 5 s (8×8×8 k-mesh) to 6 s (5×5×5 k-mesh, spin-polarised) on 4 vCPUs (Intel Xeon), summing to 16 s.", "Our DFT code, r²SCAN relaxation (4 atoms, 5×5×5 k-mesh, 4 steps): 5 s on 4 vCPUs (Intel Xeon).", "Our DFT code, r²SCAN single point with band energies, 2 runs (4 atoms, 5×5×5 k-mesh): 3 s (bands at 47 k-points) and 3 s (bands at 19 k-points) on 4 vCPUs (AMD EPYC).", "Our DFT code, r²SCAN+SOC single point with band energies, 2 runs (4 atoms, 5×5×5 k-mesh): 7 s (bands at 8 k-points) and 8 s (with a search for the band edges over many further k-points) on 4 vCPUs (Intel Xeon).", "Together these used 3.3 vCPU-minutes."]}}